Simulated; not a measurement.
{"formula": "MoC", "space_group": "P6_3/mmc", "property": "relaxed structure and ground state", "method": {"name": "PBEsol", "program": "dft", "in_general": "The crystal is relaxed with density functional theory in a plane-wave PAW code, using PBEsol, a GGA functional, with spin. DFT starts from a learned potential's guess (PET-MAD or PET-OMat) where that lies near the starting structure, and from the starting structure too where the guess goes far. A few collinear magnetic orders are tried wherever a moment survives, and the relaxation keeps the starting symmetry unless such an order lowers it. All this is at 0 K, for perfectly ordered crystals, without zero-point energy, spin–orbit coupling, a Hubbard U or long-range dispersion forces."}, "values": {"volume_Å3_per_atom": 10.24, "density_g_per_cm3": 8.75, "formation_energy_eV_per_atom": 0.003, "band_gap_eV": 0.0, "magnetic_order": "none"}, "structure": {"cell": {"a": 2.979, "c": 10.664}, "sites": [["Mo", "4f", "1/3", "2/3", 0.6202], ["C", "2a", 0, 0, 0], ["C", "2c", "1/3", "2/3", 0.25]], "relaxed_in": "PBEsol", "starting_structure": "a calculated one from the Materials Project", "before_relaxation": {"space_group": "P6_3/mmc", "cell": {"a": 2.993, "c": 10.93}, "sites": [["Mo", "4f", "1/3", "2/3", 0.6212], ["C", "2a", 0, 0, 0], ["C", "2c", "1/3", "2/3", 0.25]]}}, "notes_on_the_results": {"notes": ["Relaxed MoC: space group P6_3/mmc, 8 atoms in the primitive cell, 10.24 Å³ per atom, 8.75 g/cm³", "Neighbours: Mo has 6 C (3 at 2.14 and 3 at 2.21 Å) and 10 Mo (1 at 2.77, 6 at 2.98 and 3 at 3.09 Å) [MoC₆ octahedron, angles 85 to 94°]. C1 has 6 Mo at 2.14 Å. C2 has 6 Mo at 2.21 Å.", "DFT ends in this structure both from the starting structure and from a learned potential's guess.", "Formation energy: 0.003 eV per atom, from bcc Mo (space group Im-3m) and graphite (space group P6_3/mmc).", "Magnetism: no moments. No lower state came from starting with parallel spins.", "Band gap (PBEsol): none, so it is a metal. The density of states at the Fermi level, averaged over about 0.1 eV, is 0.65 per eV per atom."]}, "run_times": {"this_calculation": ["The learned potential PET-MAD, first guess at the structure, which DFT may not use (8 atoms): 12 s on 4 vCPUs (AMD EPYC).", "PBEsol single point, 6 runs (8 atoms): from 3 s (192 k-points, spin-polarised) to 4 s (576 k-points, spin-polarised, light settings) on 4 vCPUs (AMD EPYC), summing to 20 s.", "PBEsol relaxation, 3 runs (8 atoms): from 4 s (243 k-points, 6 steps) to 7 s (1,445 k-points, 6 steps) on 4 vCPUs (AMD EPYC), summing to 17 s.", "PBEsol single point with band energies (8 atoms, 676 k-points, bands at 226 k-points): 6 s on 4 vCPUs (AMD EPYC).", "Together these used 3.7 vCPU-minutes."]}}